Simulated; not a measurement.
{"formula": "Co3Ga3Ge", "space_group": "R-3m", "property": "plasma frequency and Fermi velocity", "method": {"name": "r²SCAN", "program": "The DFT code and BoltzTraP2 26.3.1", "known_error": "In our tests on 28 metals, its plasma frequencies missed the measured ones by 13% in the median and were mostly too high, most of all in the magnets Fe and FeSn, at 1.7 and 2.6 times the measured."}, "notes": ["BoltzTraP2 interpolated the bands from 288 irreducible k-points. The sums over the Fermi surface are at 300 K, without spin–orbit coupling. The plasma frequency is Drude's, unscreened. All electrons are taken to have one mean free path λ, which isn't calculated. Correlations that make electrons heavier are left out.", "These are the figures of the magnetic order that is given, and can change much with that order.", "The remaining notes are on the crystal's structure and ground state.", "r²SCAN puts the magnetic metals Cr, Fe and Co too low in energy beside many of their compounds, so one that has been made can seem unstable, most of all where that element is among its competing phases.", "r²SCAN can give a metal moments that are too large, or that the real one lacks, and can choose the wrong order."], "values": {"plasma_frequency_eV": 5.41, "rms_fermi_velocity_1e5_m_per_s": 5.94, "resistivity_times_mean_free_path_1e-16_ohm_m2": 10.9, "lowest_plasma_frequency_eV": 5.3, "highest_plasma_frequency_eV": 5.46, "resistivity_times_mean_free_path_along_best_axis_1e-16_ohm_m2": 10.8, "resistivity_times_mean_free_path_along_worst_axis_1e-16_ohm_m2": 11.3, "spin_polarisation_of_current_percent": 33}, "structure": {"cell": {"a": 7.966, "c": 4.949}, "sites": [["Co", "9d", 0.5, 0, 0.5], ["Ga", "9e", 0.5, 0, 0], ["Ge", "3a", 0, 0, 0]], "relaxed_in": "r²SCAN", "starting_structure": "a calculated one from the Alexandria database"}, "ground_state": {"method": "r²SCAN", "program": "dft", "energy_above_hull_meV_per_atom": 73, "magnetic_order": "ferromagnetic"}, "notes_on_the_results": {"notes": ["The plasma frequency is 5.46 eV in the ab plane and 5.30 along c, with a root mean square of 5.41.", "The resistivity times λ is 10.8 × 10⁻¹⁶ Ω m² in the ab plane and 11.3 along c, with a harmonic mean of 10.9.", "The mean plasma frequency is 4.40 eV for the majority spin and 3.14 eV for the minority spin, which add in squares. In these sums the two spins have 0.25 and 0.16 states per eV and atom, with root-mean-square velocities of 6.14 and 5.60 × 10⁵ m/s. With one relaxation time, the current's spin polarisation is 33%, in favour of the majority spin."]}, "run_times": {"this_property": ["r²SCAN single point with band energies, 3 runs (7 atoms, 10×10×10 k-mesh, spin-polarised): from 12 s (bands at 116 k-points) to 16 s (bands at 320 k-points) on 16 vCPUs (AMD EPYC), summing to 43 s.", "BoltzTraP2, band interpolation and Boltzmann transport, 2 runs (7 atoms, 7 bands): 13 s (116 irreducible k-points) and 15 s (288 irreducible k-points) on 4 vCPUs (Intel Xeon).", "Together these used 13 vCPU-minutes."]}}